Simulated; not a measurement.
{"formula": "MnNiRh2", "space_group": "P4/mmm", "property": "optical response and colour of a metal", "method": {"name": "r²SCAN", "program": "dft", "known_error": "In our tests on 21 metals, its reflectance near 633 nm missed the measured one by 4 percentage points in the median, but by 19 to 28 in copper, TiN and AuAl₂, and in an earlier test by 38 in VN."}, "notes": ["The spectrum is that of independent particles, without local fields or spin–orbit coupling. The free electrons' damping isn't calculated, but taken as 0.1 eV. The transitions between bands are smeared by 0.1 eV, and their lifetimes, which would smooth peaks and dips, are left out.", "A reflectance is a flat surface's at normal incidence, and the colour is that of its mirror reflection in daylight. They and ε are means over polarisations. The film is free-standing and has that mean ε, and the sunlight is AM1.5G. The sphere is far smaller than the wavelength, and a value for a range is a mean over photon energy.", "These are the figures of the magnetic order that is given, and can change much with that order. The plasma energy and colour can be far off if the moments are false. Its magnetic order, with its orbitals, has less symmetry than the structure, and so adds to any difference between polarisations. Domains, or warmth, would average that part out.", "The lowest plasmon is taken as the first energy at which ε₁ rises through zero with an ε₂ under 2, or under 5 if that zero is sharp. The strongest peak of energy loss can lie far higher. Over 8 eV ε₁ often grazes zero, so the plasmon can be many eV wide, and another zero could have counted. Its energy hasn't been tested against measurement.", "The remaining notes are on the crystal's structure and ground state.", "r²SCAN can give a metal moments that are too large, or that the real one lacks, and can choose the wrong order."], "caution": "The crystal's structure or ground state is in some doubt; see the notes after the results.", "values": {"unscreened_plasma_energy_of_free_electrons_eV": 4.67, "polarisation_of_plasmon_and_onset": "across c", "lowest_plasmon_eV": 8.87, "interband_onset_eV": null, "reflectance_percent": {"450 nm": 66, "550 nm": 65, "633 nm": 69, "650 nm": 70}, "permittivity_at_633_nm": {"ε1": -14, "ε2": 26}, "interband_ε2": {"0.5 eV": 176, "0.75 eV": 101, "1 eV": 66, "1.25 eV": 47, "1.5 eV": 38, "2 eV": 25, "3 eV": 18, "5 eV": 5.5}, "plasmonic_quality_−ε1/ε2_at_633_nm": 0.53, "colour_CIELAB": {"L*": 85, "a*": 2, "b*": 0, "C*": 2}, "sunlight_absorbed_by_an_opaque_piece_percent": 27, "daylight_through_a_10_nm_film_percent": 16, "width_of_hyperbolic_range_eV": null, "absorption_of_a_small_sphere_in_water_um2_per_um3": {"400 to 700 nm": 11, "700 to 1350 nm": 2.7}, "mean_interband_ε2_from_800_to_2500_nm": 78}, "structure": {"cell": {"a": 3.807, "c": 3.559}, "sites": [["Mn", "1a", 0, 0, 0], ["Ni", "1c", 0.5, 0.5, 0], ["Rh", "2e", 0, 0.5, 0.5]], "relaxed_in": "r²SCAN", "starting_structure": "a calculated one from the Alexandria database"}, "ground_state": {"method": "r²SCAN", "program": "dft", "energy_above_hull_meV_per_atom": 41, "magnetic_order": "antiferromagnetic"}, "notes_on_the_results": {"notes": ["The free electrons' plasma energy is 4.67 eV (4.7 across c and 4.6 along c). The plasmon is given for light polarised across c, where the crystal conducts best. With the transitions between bands, the lowest plasmon lies at 8.87 eV, where that polarisation's ε₁ rises through zero and ε₂, with the free electrons' part, is 1.7.", "For light polarised across c, the ε₂ of the transitions between bands is already over 1 at 0.3 eV, the lowest energy that is looked at, so no onset is given. A clear window, in which it stays under 1 just above the plasmon, is looked for only where the plasmon lies under 5 eV.", "The absorption of a small sphere of it in water has no strong, clear peak between 0.5 and 5 eV, but rises to 96 μm² per μm³ by 5 eV. The sphere's plasmon needs ε₁ near −3.5 and a small ε₂.", "Between 0.3 and 8 eV, ε₁ has opposite signs for two polarisations over no range that is 0.05 eV wide, so it isn't hyperbolic.", "The order of its spins splits polarisations that the structure makes alike, so its contrast between polarisations and any hyperbolic range may owe something to that order, and aren't given as values.", "The remaining notes are on the crystal's structure and ground state.", "In its magnetic order, a distortion strains the crystal by up to 0.3%, which is averaged out in the structure that is given."]}, "run_times": {"this_property": ["r²SCAN single point with independent-particle optics (8 atoms, 880 k-points, 440-point k-mesh for the optics, 143 bands, k·p interpolation between the k-points, spin-polarised): 88 s on 16 vCPUs (AMD EPYC)."]}}